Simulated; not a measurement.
{"formula": "Ca2GeN", "space_group": "Cmcm", "property": "optical response and colour of a metal", "method": {"name": "r²SCAN", "program": "dft", "known_error": "In our tests on 21 metals, its reflectance near 633 nm missed the measured one by 4 percentage points in the median, but by 19 to 28 in copper, TiN and AuAl₂, and in an earlier test by 38 in VN."}, "notes": ["The spectrum is that of independent particles, without local fields or spin–orbit coupling. The free electrons' damping isn't calculated, but taken as 0.1 eV. The transitions between bands are smeared by 0.1 eV, and their lifetimes, which would smooth peaks and dips, are left out.", "A reflectance is a flat surface's at normal incidence, and the colour is that of its mirror reflection in daylight. They and ε are means over polarisations. The film is free-standing and has that mean ε, and the sunlight is AM1.5G. The sphere is far smaller than the wavelength, and a value for a range is a mean over photon energy.", "The lowest plasmon is taken as the first energy at which ε₁ rises through zero with an ε₂ under 2, or under 5 if that zero is sharp. The strongest peak of energy loss can lie far higher."], "values": {"unscreened_plasma_energy_of_free_electrons_eV": 4.02, "least_unscreened_plasma_energy_over_polarisations_eV": 0.54, "polarisation_of_plasmon_and_onset": "along a", "lowest_plasmon_eV": 2.69, "interband_onset_eV": null, "width_of_clear_window_above_plasmon_eV": 0.0, "reflectance_percent": {"450 nm": 36, "550 nm": 49, "633 nm": 50, "650 nm": 50}, "permittivity_at_633_nm": {"ε1": 4.3, "ε2": 6.5}, "interband_ε2": {"0.5 eV": 2.0, "0.75 eV": 9.3, "1 eV": 9.3, "1.25 eV": 6.8, "1.5 eV": 5.4, "2 eV": 6.2, "3 eV": 10, "5 eV": 5.3}, "colour_CIELAB": {"L*": 75, "a*": -3, "b*": 12, "C*": 13}, "sunlight_absorbed_by_an_opaque_piece_percent": 50, "daylight_through_a_10_nm_film_percent": 46, "width_of_hyperbolic_range_eV": 2.15, "absorption_of_a_small_sphere_in_water_um2_per_um3": {"400 to 700 nm": 25, "700 to 1350 nm": 5.3}, "mean_interband_ε2_from_800_to_2500_nm": 7.2}, "structure": {"cell": {"a": 3.528, "b": 18.858, "c": 4.722}, "sites": [["Ca", "4c", 0, 0.1098, 0.25], ["Ca", "4c", 0, 0.2838, 0.25], ["Ge", "4c", 0, 0.4604, 0.25], ["N", "4c", 0, 0.6941, 0.25]], "relaxed_in": "r²SCAN", "starting_structure": "a calculated one from the Alexandria database"}, "ground_state": {"method": "r²SCAN", "program": "dft", "energy_above_hull_meV_per_atom": 116, "magnetic_order": "none"}, "notes_on_the_results": {"notes": ["The free electrons' plasma energy is 4.02 eV (6.3 along a, 0.5 along b and 2.9 along c). The plasmon is given for light polarised along a, where the crystal conducts best. With the transitions between bands, the lowest plasmon lies at 2.69 eV, where that polarisation's ε₁ rises through zero and ε₂, with the free electrons' part, is 1.8. By axis, the lowest plasmons are: 2.69 eV along a, none under 8 eV (a zero at 4.76 eV is too damped) along b and 7.47 eV (a zero at 0.55 eV is too damped) along c.", "Up to 8 eV, the mean ε₂ of the transitions between bands has local peaks of 11 at 0.9 eV and 10 at 3.0 eV. For light polarised along a, the ε₂ of the transitions between bands is already over 1 at 0.3 eV, the lowest energy that is looked at, so no onset is given. It is over 1 at the plasmon, so no clear window, in which it would stay under 1, opens there.", "At 633 nm, by axis, ε is −6.5 + 2.4i along a, 9.9 + 4.3i along b and 9.6 + 13i along c. Depending on the polarisation, it reflects 79% along a, 29% along b and 41% along c, a contrast of 50 points.", "Between 0.5 and 5 eV, a small sphere of it in water absorbs with its most prominent peak at 2.28 eV, where its cross-section for each volume is 48 μm² per μm³ and ε is −3.2 + 1.8i for the polarisation that absorbs most. By 5 eV that cross-section has risen further, to 74. The sphere's plasmon needs ε₁ near −3.5 and a small ε₂.", "From 0.3 eV, the lowest energy that is looked at, to 2.45 eV the crystal is hyperbolic: ε₁ is negative for one polarisation and positive for another, and in both larger in size than ε₂. The loss matters least at 0.48 eV, where ε is −161 + 36i along a, 14 + 3.2i along b and −12 + 8.0i along c. Its upper end is set by the negative ε₁, and just beyond it ε is −1.7 + 1.7i along a."]}, "run_times": {"this_property": ["r²SCAN single point with independent-particle optics (8 atoms, 384 k-points, 192-point k-mesh for the optics, 106 bands, k·p interpolation between the k-points): 95 s on 4 vCPUs (Intel Xeon)."]}}